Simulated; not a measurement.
{"title": "Ir dissolved in RuTi", "series": ["Guests in RuTi, on the Ru site", "Guests in RuTi, on the Ti site", "Ir in intermetallic compounds, on a host atom's site"], "method": "Plane-wave PAW DFT in our DFT code, in a neutral periodic cell of the ideal crystal, of fixed size, at 0 K, with no zero-point energy or spin–orbit coupling. The learned potential PET-OMat-S 1.0 proposed starting structures, and gives none of the values. r²SCAN relaxed them with quicker settings: a 2×2×2 k-mesh, a smearing of 0.2 eV, coarser grids, larger cores for a host's late metals, and plane waves that fade out around 390 eV. r²SCAN's energies are single points at those structures, on a 5×5×5 mesh (interpolated from a coarser one) with that cutoff at 570 eV and a search for lower electronic and magnetic states, and are extrapolated from a smearing of 0.1 eV to none. PBEsol, RPBE and optB86b-vdW gave single points on the coarse mesh, with spin only where r²SCAN has moments and with those structures stretched to each one's own lattice, and take r²SCAN's correction for the mesh.", "definitions": "A solution energy is that of putting one guest atom in the crystal, and is positive where that costs energy. The guest comes from face-centred cubic Ir. A removed host atom goes to a reservoir at either of two limits. Each is where the host meets that pure element (hexagonal close-packed Ru; hexagonal close-packed Ti) or, if that comes first, where the other element's vacancies cost nothing. Each method has its own limits, which are named as in r²SCAN. These are outer bounds, which ignore antisites, the host's other compounds and any that the guest would form. A relaxation volume is by how much the defect would swell a free crystal, from the cell's pressure. The strain energy is roughly what that swelling would take off the solution energy, and hasn't been taken off. A route's highest saddle includes the making of any vacancy, and so is its activation energy in equilibrium, along its easiest direction. Routes and sites that aren't listed aren't compared, and may be lower.", "known_errors": "These solution energies haven't been checked against measurements. In compounds, activation energies were on average 51% off the measured ones, and 9 of 10 were too high. That misses our mark for the values. In tests, a final mesh 1.6 times as dense moved 9 solution energies by 0.03 eV on average (0.9% of their size, and 0.06 eV at most). Cells of twice the size moved 15 solution energies by 0.05 eV on average (1.4% of their size, and 0.19 eV at most). VASP in our DFT code's place moved 9 solution energies by 0.01 eV on average (0.3% of their size, and 0.03 eV at most).", "doubts": ["Some of these results are doubtful; see the notes after them."], "host": {"name": "RuTi", "structure": "CsCl type", "space_group": "Pm-3m (221)", "r²SCAN lattice constants, Å": [3.066, 3.066, 3.066], "r²SCAN bulk modulus, GPa": 229, "supercell": "108 sites, at least 13.01 Å from their images", "formation energy, eV per atom": {"r²SCAN": -0.85, "PBEsol": -0.75, "RPBE": -0.74, "optB86b-vdW": -0.76}, "r²SCAN mean Bader charges, e": {"Ru": -1.45, "Ti": 1.45}, "r²SCAN chemical potentials, in eV from the pure elements'": {"Ru-rich": {"Ru": 0.0, "Ti": -1.7}, "Ti-rich": {"Ru": -1.7, "Ti": 0.0}}}, "sites": {"on the Ru site": {"solution energy, eV": {"against pure Ru": {"r²SCAN": -0.44, "PBEsol": -0.41, "RPBE": -0.4, "optB86b-vdW": -0.41}, "Ru-rich": {"r²SCAN": -0.44, "PBEsol": -0.41, "RPBE": -0.4, "optB86b-vdW": -0.41}, "Ti-rich": {"r²SCAN": -2.14, "PBEsol": -1.92, "RPBE": -1.88, "optB86b-vdW": -1.94}}, "agreement": "r²SCAN, PBEsol, RPBE and optB86b-vdW put its value against pure Ru from -0.44 to -0.40 eV, a spread of 9% of r²SCAN's value.", "in r²SCAN": {"guest's nearest atoms' distances, Å": {"Ti": [2.68, 2.68, 2.68, 2.68, 2.68, 2.68, 2.68, 2.68], "Ru": [3.06, 3.06, 3.06, 3.06, 3.06, 3.06]}, "guest's Bader charge, e": -1.91, "guest's Bader volume, Å³": 22.0, "guest's moment, μB": 0.0, "relaxation volume, Å³": 0.4, "those distances in the perfect crystal, Å": {"Ti": [2.66, 2.66, 2.66, 2.66, 2.66, 2.66, 2.66, 2.66], "Ru": [3.07, 3.07, 3.07, 3.07, 3.07, 3.07]}, "guest's distance from the site, Å": 0.0, "largest move of a host atom, Å": 0.02, "strain energy of the fixed cell, eV": 0.0, "atoms around the guest (x y z from it, Å)": "Ti 1.55 1.55 -1.55; Ti 1.55 -1.55 1.55; Ti -1.55 1.55 1.55; Ti -1.55 -1.55 -1.55; Ti -1.55 -1.55 1.55; Ti -1.55 1.55 -1.55; Ti 1.55 -1.55 -1.55; Ti 1.55 1.55 1.55; Ru 0.00 0.00 -3.06; Ru 0.00 3.06 0.00; Ru 3.06 0.00 0.00; Ru 0.00 0.00 3.06; Ru 0.00 -3.06 0.00; Ru -3.06 0.00 0.00"}}, "on the Ti site": {"solution energy, eV": {"against pure Ti": {"r²SCAN": 2.73, "PBEsol": 2.52, "RPBE": 2.41, "optB86b-vdW": 2.43}, "Ru-rich": {"r²SCAN": 1.04, "PBEsol": 1.01, "RPBE": 0.93, "optB86b-vdW": 0.9}, "Ti-rich": {"r²SCAN": 2.73, "PBEsol": 2.52, "RPBE": 2.41, "optB86b-vdW": 2.43}}, "agreement": "r²SCAN, PBEsol, RPBE and optB86b-vdW put its value against pure Ti from 2.41 to 2.73 eV, a spread of 12% of r²SCAN's value.", "in r²SCAN": {"guest's nearest atoms' distances, Å": {"Ru": [2.71, 2.71, 2.71, 2.72, 2.72, 2.72, 2.72, 2.72], "Ti": [2.96, 2.96, 2.97, 2.97, 2.97, 2.97]}, "guest's Bader charge, e": -0.9, "guest's Bader volume, Å³": 18.1, "guest's moment, μB": 0.73, "relaxation volume, Å³": -0.3, "those distances in the perfect crystal, Å": {"Ru": [2.66, 2.66, 2.66, 2.66, 2.66, 2.66, 2.66, 2.66], "Ti": [3.07, 3.07, 3.07, 3.07, 3.07, 3.07]}, "guest's distance from the site, Å": 0.0, "largest move of a host atom, Å": 0.1, "strain energy of the fixed cell, eV": 0.0, "atoms around the guest (x y z from it, Å)": "Ru 1.57 1.57 -1.57; Ru 1.57 1.57 1.57; Ru -1.57 1.57 -1.57; Ru -1.57 1.57 1.57; Ru 1.57 -1.57 -1.57; Ru 1.57 -1.57 1.57; Ru -1.57 -1.57 -1.57; Ru -1.57 -1.57 1.57; Ti 0.00 0.00 -2.96; Ti 0.00 0.00 2.96; Ti 2.97 0.00 0.00; Ti 0.00 2.97 0.00; Ti -2.97 0.00 0.00; Ti 0.00 -2.97 0.00"}}}, "compared": {"Ru-rich": {"lowest of these sites": {"r²SCAN": "Ru site", "PBEsol": "Ru site", "RPBE": "Ru site", "optB86b-vdW": "Ru site"}, "each route's highest saddle over the guest on its lowest site, eV": {"by Ru vacancies": {"r²SCAN": 7.64, "PBEsol": 7.12, "RPBE": 6.72, "optB86b-vdW": 6.98}, "by Ti vacancies": {"r²SCAN": 5.95, "PBEsol": 6.04, "RPBE": 5.45, "optB86b-vdW": 5.66}}, "lowest of these routes": {"r²SCAN": "by Ti vacancies", "PBEsol": "by Ti vacancies", "RPBE": "by Ti vacancies", "optB86b-vdW": "by Ti vacancies"}}, "Ti-rich": {"lowest of these sites": {"r²SCAN": "Ru site", "PBEsol": "Ru site", "RPBE": "Ru site", "optB86b-vdW": "Ru site"}, "each route's highest saddle over the guest on its lowest site, eV": {"by Ru vacancies": {"r²SCAN": 5.95, "PBEsol": 5.61, "RPBE": 5.24, "optB86b-vdW": 5.45}, "by Ti vacancies": {"r²SCAN": 11.04, "PBEsol": 10.57, "RPBE": 9.89, "optB86b-vdW": 10.24}}, "lowest of these routes": {"r²SCAN": "by Ru vacancies", "PBEsol": "by Ru vacancies", "RPBE": "by Ru vacancies", "optB86b-vdW": "by Ru vacancies"}}}, "notes_on_the_results": {"doubts": ["The route by Ru vacancies has doubts, which its own record lists.", "The route by Ti vacancies has doubts, which its own record lists."]}, "run_times": ["r²SCAN relaxation of the perfect supercell, in our DFT code (108 atoms): 68 s on 16 vCPUs (AMD EPYC).", "r²SCAN single points at the full cutoff, on the fine mesh with a search for lower electronic states, and on the coarse mesh, in our DFT code, 3 runs (108 atoms): 52 to 57 s each on one H100.", "single points in PBEsol, RPBE, optB86b-vdW, in our DFT code, 3 runs (108 atoms): 11 to 36 s each on one H100.", "relaxations of a reference crystal or molecule in each functional, in our DFT code, 8 runs (1 to 2 atoms): 8 to 21 s each on 8 vCPUs (AMD EPYC, AMD EPYC 9755).", "a search for single sites' forms with the learned potential PET-OMat-S 1.0, which only proposes structures, 2 runs (108 atoms): 28 to 32 s each on 4 vCPUs (AMD EPYC, Intel Xeon).", "r²SCAN relaxations of one site, in our DFT code, 2 runs (108 atoms): 303 to 535 s each on 8 vCPUs (AMD EPYC 9755)."]}